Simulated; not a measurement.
{"formula": "C18H14N4O6Zn", "space_group": "P-1", "property": "orbital make-up of the electronic states", "method": {"name": "r²SCAN+rVV10, with Löwdin's projections of the states", "program": "our DFT code", "known_error": "In our tests on 61 crystals, our DFT code and VASP agreed within 0.05 eV on a centre and 1 point on a share nine times in ten, but another choice of orbitals often changes a share by 10 to 60% of itself, and typically moves a centre by 0.1 eV, or by 0.3 for an early metal's d and 0.7 for a metal's p."}, "notes": ["Our DFT code projects the states on free atoms' orbitals, made orthogonal by Löwdin's method, and our own script averages over energy, so counts and shares are approximate.", "A shell's centre is the mean energy of the middle 80% of its filled states, over all its element's atoms, and its marks are the means around their 10% and 90% points. Its count includes its share of the bonds, so a formally empty shell has one too.", "What a shell has below the lowest energy that is counted, as in the 2s bands of N, O and F, is left out, so its count can be short.", "In our tests against measurement (in arXiv:1505.05245 and arXiv:2007.11150), r²SCAN put the d states of Zn and Cd 1.6 to 3.2 eV too high.", "Energies are from the valence-band top, and states are counted down to −12 eV, or −17 for Zn 3d. A shell may have gaps between its marks, so its centre is a mean and needn't be a level. Weight in a distant band can pull a mark far out, and the centre too.", "The shares of the highest filled and the lowest empty state are means over any states that are degenerate with them. Those within 0.3 eV can differ, since a flatter band nearby can outweigh that state.", "The rest of the states lies in shells that aren't named, such as most elements' outer s, or in no orbital, as between the atoms. Most metals' empty p shells aren't projected on, so their neighbours' counts and shares take in part of that weight."], "caution": "The crystal's structure or ground state is in some doubt; see the notes after the results.", "values": {"filled_shells": {"Zn 3d": {"electrons_per_atom": 10.0, "centre_eV": -4.69, "lower_mark_eV": -6.0, "upper_mark_eV": -2.7}, "C 2p": {"electrons_per_atom": 2.6, "centre_eV": -5.5, "lower_mark_eV": -9.9, "upper_mark_eV": -1.6}, "O 2p": {"electrons_per_atom": 4.7, "centre_eV": -4.17, "lower_mark_eV": -8.0, "upper_mark_eV": -0.5}, "N 2p": {"electrons_per_atom": 3.2, "centre_eV": -5.1, "lower_mark_eV": -9.0, "upper_mark_eV": -1.0}, "H 1s": {"electrons_per_atom": 0.6, "centre_eV": -6.58, "lower_mark_eV": -10.0, "upper_mark_eV": -3.8}}, "shares_within_0.3_eV_of_the_valence_band_top_percent": {"O 2p": 54, "N 2p": 20, "C 2p": 17, "H 1s": 1, "the rest": 8}, "shares_within_0.3_eV_of_the_conduction_band_bottom_percent": {"C 2p": 40, "O 2p": 30, "N 2p": 28, "the rest": 2}, "shares_of_the_highest_filled_state_percent": {"O 2p": 60, "N 2p": 23, "C 2p": 6, "H 1s": 1, "the rest": 9}, "shares_of_the_lowest_empty_state_percent": {"C 2p": 39, "N 2p": 29, "O 2p": 29, "the rest": 2}}, "structure": {"cell": {"a": 7.155, "b": 7.724, "c": 8.299, "alpha": 64.26, "beta": 74.46, "gamma": 83.91}, "sites": [["Zn", "1a", 0, 0, 0], ["C", "2i", 0.1062, 0.1379, 0.581], ["C", "2i", 0.1712, 0.3664, 0.8608], ["C", "2i", 0.1712, 0.3439, 0.6944], ["C", "2i", 0.1786, 0.2711, 0.3988], ["C", "2i", 0.2437, 0.4881, 0.5163], ["C", "2i", 0.2469, 0.5429, 0.8345], ["C", "2i", 0.2453, 0.4469, 0.3666], ["C", "2i", 0.3154, 0.6842, 0.6616], ["C", "2i", 0.3156, 0.6639, 0.4999], ["O", "2i", 0.1074, 0.2325, 0.0182], ["O", "2i", 0.2835, 0.8644, 0.0035], ["O", "2i", 0.4556, 0.9526, 0.3145], ["N", "2i", 0.1016, 0.1746, 0.7234], ["N", "2i", 0.3851, 0.8016, 0.3281], ["H", "2i", 0.051, -0.0022, 0.6144], ["H", "2i", 0.1812, 0.2364, 0.2848], ["H", "2i", 0.247, 0.5642, 0.9551], ["H", "2i", 0.301, 0.5523, 0.2267], ["H", "2i", 0.3297, 0.8445, 0.1122], ["H", "2i", 0.3745, 0.817, 0.6433], ["H", "2i", 0.3895, 0.9307, 0.8928]], "relaxed_in": "r²SCAN+rVV10", "starting_structure": "a measured one from the Crystallography Open Database"}, "ground_state": {"method": "r²SCAN+rVV10", "program": "our DFT code", "energy_above_hull_meV_per_atom": 294, "magnetic_order": "none"}, "notes_on_the_results": {"notes": ["The remaining notes are on the crystal's structure and ground state.", "Its volume ends 6% smaller than in the measured structure from which it began. The calculation leaves out thermal and zero-point expansion.", "In our tests on crystals of molecules, so narrow a gap in r²SCAN+rVV10 was typically 25 to 40% narrower than HSE06's, which may itself be too narrow."]}, "run_times": {"this_property": ["Our DFT code, r²SCAN+rVV10 single point with density of states (43 atoms, 4×4×4 k-mesh, 8×8×8 k-mesh for the density of states): 92 s on 16 vCPUs (AMD EPYC)."]}}